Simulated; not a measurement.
{"material": "amorphous Hf₅₄Si₃₂Zr₁₄ oxide", "family": "amorphous high-κ oxides", "design": {"base": "Hf", "second": "Si", "second_percent": 32, "third": "Zr", "third_percent": 14, "fourth": null, "fourth_percent": 0, "nitrogen": 0}, "nominal_atomic_percent": {"Hf": 18.0, "O": 66.67, "Si": 10.67, "Zr": 4.67}, "method": "One cell of this glass, which learned potentials quenched from the melt and DFT then relaxed. One cell's values scatter about the glass's. Springs kept the hot anions from pairing. So fast a quench leaves more disorder than a real glass has, and the composition may really crystallise or unmix. VASP then calculated the cells in r²SCAN+rVV10 at one k-point, without spin. A cell counts as relaxed if no force is over 0.15 eV/Å. A learned potential proposes how the ions follow a strain or a field, and directions in which it slides are pinned. That can leave one cell's modulus a fifth too high. The moduli are Voigt's averages, an upper bound. Neighbours are counted within 1.32 times the cation's usual distance to its three nearest anions, and their means are over the cations. The mean bond length averages each kind of bond's median. The formation energy is from the elements' crystals and molecules, whose runs had their own cutoff and k-meshes, with no correction. The electrons' responses are plain r²SCAN's. The spectrum is of independent electrons on a finer mesh, with the empty bands raised by HSE06's shift. Tauc's line is fitted where α is 30,000 to 200,000 per cm, and no gap is given where it ends well below the cells' lowest transitions. The index is at 633 nm, from ε∞ in a finite field, with that spectrum's dispersion.", "check_against_measurements": {"summary": "Against measurements on dense films and bulk glasses of oxides and oxynitrides, this method's mean error, and its root-mean-square error in a change, were: density 1% low and 5% (45 cases); Young's modulus 18% low and 21% (29 cases); index 1% high and 3% (34 cases); dielectric constant κ 3% low and 37% (76 cases); Tauc gap 13% low and 23% (31 cases, and 1 with no value). Over amorphous materials of all sorts, they were 1% high and 2% for 50 bond lengths, and 1% high and 13% for 53 coordination numbers. No formation energy or thermal conductivity was compared.", "properties": {"density": {"bar": "met", "least_change_taken_as_resolved": "12%"}, "Young's modulus": {"bar": "missed, with an error in a change of 21% (23% among films), against a bar of 11% and 64% for predicting no change", "least_change_taken_as_resolved": "26%"}, "refractive index": {"bar": "missed, with an error in a change of 4.1% among films, against a bar of 3.5% and 19% for predicting no change", "least_change_taken_as_resolved": "7%"}, "dielectric constant κ": {"bar": "missed, with an error in a change of 37% (45% among films), against a bar of 15% and 90% for predicting no change", "least_change_taken_as_resolved": "57%"}, "Tauc gap": {"bar": "missed, with an error in a change of 23%, against a bar of 9% and 39% for predicting no change", "least_change_taken_as_resolved": "26%"}, "mean bond length": {"bar": "missed, with an error in a change of 2.7% among films, against a bar of 2% and 22% for predicting no change", "least_change_taken_as_resolved": "4%"}, "mean coordination number": {"bar": "missed, with an error in a change of 13% (15% among films), against a bar of 10% and 69% for predicting no change", "least_change_taken_as_resolved": "17%"}}}, "atoms_in_the_cell": {"Hf": 18, "O": 68, "Si": 11, "Zr": 5}, "density_g_per_cm3": 6.945, "youngs_modulus_gpa": 134.913, "mean_coordination": 5.912, "mean_bond_length_angstrom": 2.032, "formation_energy_ev_per_atom": -3.445, "static_dielectric_constant": 17.197, "refractive_index": 1.979, "tauc_gap_ev": 5.477, "bulk_modulus_gpa": 110.834, "shear_modulus_gpa": 52.004, "electronic_dielectric_constant": 3.814, "hse06_gap_between_levels_at_gamma_ev": 5.401, "failures": [], "structure_from_the_learned_potential": {"cubic_cell_side_angstrom": 10.677, "positions_angstrom": {"Hf": [[0.888, 6.64, 0.333], [0.283, 6.504, 4.097], [5.862, 3.419, 0.839], [9.457, 9.278, 1.603], [4.276, 8.092, 9.376], [2.147, 3.977, 5.664], [6.444, 0.276, 9.992], [1.786, 0.876, 0.558], [1.735, 9.263, 3.036], [10.315, 5.157, 7.786], [3.762, 6.034, 1.391], [4.929, 2.119, 6.276], [2.711, 5.218, 8.629], [0.895, 1.854, 8.255], [8.526, 0.075, 7.102], [7.606, 5.75, 5.871], [8.437, 7.999, 9.48], [6.674, 5.646, 9.337]], "O": [[0.484, 10.425, 1.645], [10.213, 8.166, 10.612], [2.235, 2.291, 1.944], [7.103, 6.098, 3.917], [8.19, 10.385, 2.755], [4.885, 9.883, 9.775], [1.782, 4.645, 3.67], [9.559, 4.827, 3.801], [5.338, 5.971, 5.553], [4.393, 4.062, 2.073], [10.282, 0.922, 7.156], [0.616, 5.54, 5.92], [6.992, 4.129, 2.317], [2.943, 6.457, 10.201], [0.845, 2.526, 10.284], [4.574, 8.3, 7.131], [6.698, 9.886, 7.717], [5.886, 8.899, 5.045], [7.264, 7.638, 6.53], [3.145, 5.882, 6.545], [6.415, 1.468, 3.585], [0.949, 6.56, 8.588], [4.593, 7.968, 0.894], [10.361, 6.28, 1.994], [5.725, 10.167, 1.863], [9.237, 7.046, 5.083], [9.028, 4.312, 6.213], [4.277, 6.344, 3.353], [1.37, 3.896, 7.797], [0.565, 0.144, 9.541], [1.97, 7.722, 4.587], [9.015, 2.853, 0.218], [2.064, 4.905, 1.164], [6.561, 3.564, 5.124], [2.305, 1.878, 6.557], [1.902, 9.988, 6.932], [3.061, 10.183, 1.416], [0.056, 3.549, 1.893], [10.601, 4.949, 10.204], [6.982, 1.385, 6.143], [7.944, 9.637, 10.653], [8.643, 9.95, 5.358], [5.109, 1.717, 8.245], [8.838, 2.351, 4.375], [8.063, 6.222, 0.162], [2.726, 1.239, 9.317], [7.042, 1.465, 1.03], [4.081, 3.846, 7.159], [2.049, 7.491, 1.785], [2.409, 8.746, 9.449], [6.45, 7.652, 9.261], [8.141, 7.852, 2.379], [5.459, 5.372, 0.266], [8.617, 6.148, 8.281], [9.405, 9.073, 8.075], [0.476, 2.984, 5.177], [3.983, 3.372, 4.762], [3.881, 8.922, 3.33], [3.607, 3.694, 9.664], [4.13, 0.413, 5.736], [10.5, 8.548, 3.269], [6.424, 4.945, 7.389], [7.01, 3.589, 9.681], [7.934, 1.266, 8.902], [4.905, 1.747, 0.034], [9.611, 3.225, 8.448], [4.635, 6.052, 8.471], [1.87, 0.029, 4.406]], "Si": [[4.796, 5.325, 6.963], [6.881, 0.534, 2.337], [7.318, 2.158, 4.757], [1.642, 3.769, 2.276], [4.041, 2.166, 9.382], [8.395, 2.738, 9.402], [9.739, 3.627, 4.869], [6.079, 8.768, 6.707], [10.474, 3.527, 0.305], [2.496, 0.37, 5.842], [4.371, 9.293, 1.815]], "Zr": [[0.853, 9.218, 8.416], [3.949, 7.608, 4.963], [8.361, 5.816, 2.173], [7.93, 8.458, 4.378], [5.379, 4.619, 3.753]]}}, "structure_relaxed_by_dft": {"cubic_cell_side_angstrom": 10.66, "positions_angstrom": {"Hf": [[0.899, 6.656, 0.324], [0.278, 6.506, 4.087], [5.814, 3.411, 0.832], [9.43, 9.276, 1.588], [4.256, 8.079, 9.369], [2.157, 3.973, 5.652], [6.414, 0.285, 9.941], [1.774, 0.854, 0.535], [1.723, 9.258, 3.026], [10.3, 5.155, 7.769], [3.759, 6.031, 1.396], [4.918, 2.095, 6.273], [2.715, 5.19, 8.629], [0.89, 1.846, 8.23], [8.521, 0.075, 7.087], [7.598, 5.726, 5.866], [8.408, 7.989, 9.456], [6.655, 5.632, 9.317]], "O": [[0.482, 10.398, 1.632], [10.188, 8.165, 10.574], [2.237, 2.273, 1.926], [7.097, 6.1, 3.904], [8.18, 10.383, 2.736], [4.857, 9.865, 9.765], [1.81, 4.635, 3.66], [9.539, 4.82, 3.788], [5.34, 5.952, 5.549], [4.364, 4.053, 2.078], [10.254, 0.951, 7.107], [0.624, 5.526, 5.9], [6.969, 4.124, 2.293], [2.947, 6.441, 10.182], [0.852, 2.523, 10.259], [4.548, 8.287, 7.142], [6.682, 9.875, 7.723], [5.857, 8.885, 5.045], [7.23, 7.618, 6.523], [3.142, 5.854, 6.528], [6.405, 1.492, 3.573], [0.949, 6.591, 8.559], [4.586, 7.956, 0.904], [10.343, 6.274, 1.972], [5.722, 10.155, 1.871], [9.218, 7.034, 5.084], [9.034, 4.297, 6.203], [4.286, 6.34, 3.352], [1.37, 3.893, 7.784], [0.535, 0.154, 9.513], [1.961, 7.702, 4.571], [9.008, 2.867, 0.222], [2.065, 4.906, 1.152], [6.609, 3.601, 5.104], [2.325, 1.875, 6.548], [1.891, 9.973, 6.968], [3.057, 10.178, 1.424], [0.072, 3.557, 1.887], [10.617, 4.953, 10.162], [6.96, 1.399, 6.136], [7.92, 9.625, 10.621], [8.578, 9.935, 5.337], [5.122, 1.695, 8.248], [8.844, 2.328, 4.368], [8.058, 6.21, 0.13], [2.716, 1.231, 9.277], [7.026, 1.479, 1.009], [4.063, 3.822, 7.169], [2.049, 7.482, 1.794], [2.373, 8.74, 9.546], [6.42, 7.64, 9.255], [8.132, 7.833, 2.361], [5.442, 5.376, 0.269], [8.592, 6.14, 8.24], [9.383, 9.068, 8.053], [0.498, 2.977, 5.162], [4.016, 3.354, 4.768], [3.867, 8.909, 3.334], [3.634, 3.682, 9.677], [4.131, 0.375, 5.76], [10.475, 8.528, 3.257], [6.415, 4.905, 7.378], [6.987, 3.58, 9.672], [7.936, 1.263, 8.883], [4.876, 1.715, 0.049], [9.59, 3.235, 8.436], [4.629, 6.036, 8.453], [1.859, 0.012, 4.426]], "Si": [[4.794, 5.298, 6.952], [6.87, 0.554, 2.322], [7.32, 2.166, 4.748], [1.663, 3.759, 2.266], [4.034, 2.145, 9.372], [8.38, 2.737, 9.39], [9.738, 3.614, 4.851], [6.053, 8.758, 6.709], [10.472, 3.534, 0.298], [2.492, 0.352, 5.86], [4.365, 9.288, 1.823]], "Zr": [[0.843, 9.153, 8.443], [3.94, 7.592, 4.96], [8.347, 5.8, 2.154], [7.896, 8.424, 4.362], [5.386, 4.618, 3.745]]}}, "run_times": ["melt and quench on the learned potential PET-MAD-S 1.6 (with VASP's single points, to correct its pressure), 6 runs (99 to 102 atoms): 2,975 to 6,195 s each on 4 vCPUs (AMD EPYC, Intel Xeon).", "r²SCAN+rVV10 relaxation in VASP, 6 runs (99 to 102 atoms): 358 to 853 s each on 16 vCPUs (AMD EPYC, Intel Xeon).", "r²SCAN response to a field in VASP, 4 runs (99 to 102 atoms): 1,378 to 2,530 s each on 16 vCPUs (AMD EPYC).", "r²SCAN+rVV10 force constants in VASP, 4 runs (99 to 102 atoms): 811 to 1,003 s each on 16 vCPUs (AMD EPYC, Intel Xeon).", "r²SCAN+rVV10 elastic constants in VASP, 5 runs (99 to 102 atoms): 897 to 1,695 s each on 16 vCPUs (AMD EPYC).", "HSE06 levels in VASP, 4 runs (99 to 102 atoms): 136 to 356 s each on 16 vCPUs (AMD EPYC, Intel Xeon).", "r²SCAN optical spectrum in VASP, 4 runs (99 to 102 atoms): 416 to 983 s each on 16 vCPUs (AMD EPYC).", "r²SCAN+rVV10 elastic constants in VASP, with no result: 870 s on 16 vCPUs (Intel Xeon)."]}